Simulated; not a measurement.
{"formula": "PbTe", "space_group": "Fm-3m", "property": "self-trapping of a carrier as a small polaron", "of": {"carrier": "hole"}, "method": {"name": "r²SCAN+rVV10 supercell at one k-point, searched from several distortions in PBEsol, with the carrier's self-interaction avoided by taking its energy from an orbital of the distorted, neutral cell and its forces from a run with a twentieth of it", "program": "VASP 6.6.1, with our DFT code for the permittivities", "known_error": "In 34 cases in oxides and halides, of which only three were free holes, it agreed with measurement on whether a carrier traps itself."}, "notes": ["A starting distortion around a single atom was calculated for Te and Pb.", "The values leave out spin–orbit coupling.", "The remaining notes are on the crystal's structure and ground state.", "The ground state's two gaps alone don't show whether spin–orbit coupling has inverted the bands.", "Without spin–orbit coupling, the gap in r²SCAN+rVV10 of a compound of Pb, Bi or Po can be far wider than the real one, as it is in PbTe and Bi₂Te₃.", "With spin–orbit coupling a gap in r²SCAN+rVV10 is usually too narrow, unless the bands are inverted, so it needn't be nearer the real one than the gap without."], "values": {"trapping_energy_eV": 0.0}, "structure": {"cell": {"a": 6.492}, "sites": [["Pb", "4a", 0, 0, 0], ["Te", "4b", 0.5, 0.5, 0.5]], "relaxed_in": "r²SCAN+rVV10", "starting_structure": "a measured one from the Crystallography Open Database"}, "ground_state": {"method": "r²SCAN+rVV10", "program": "our DFT code", "energy_above_hull_meV_per_atom": 0, "magnetic_order": "none"}, "notes_on_the_results": {"notes": ["The supercell has 54 atoms, and its images lie 13.8 Å apart. In that cell, at one mean-value k-point, away from Γ, VASP relaxed three starting distortions with PBEsol, in which none bound the hole, and then the likeliest of them with r²SCAN+rVV10. In r²SCAN+rVV10, at that k-point, the undistorted cell's highest filled orbital is 59% on Te and 41% on Pb, counting only what lies within spheres about the atoms.", "No self-trapped hole was found. From the likeliest starting structure it spread too far to count as localised in both functionals, even when the forces that it exerts on the atoms were artificially increased. So the trapping energy is given as 0. A large polaron, wider than the cell, isn't ruled out."]}, "run_times": {"this_property": ["Our DFT code, r²SCAN single point, 2 runs (2 atoms): 3 s (8×8×8 k-mesh) and 6 s (5×5×5 k-mesh) on 4 vCPUs (Intel Xeon).", "Our DFT code, r²SCAN single point with band energies, 2 runs (2 atoms, 5×5×5 k-mesh): 3 s (bands at 47 k-points) and 5 s (bands at 13 k-points) on 4 vCPUs (Intel Xeon).", "Our DFT code, r²SCAN DFPT Γ-point phonons, permittivity and Born charges with their ground state (2 atoms, 7×7×7 k-mesh, 11×11×11 k-mesh for the density and further k-points of its own for the field's response): 38 s on 4 vCPUs (AMD EPYC).", "Our DFT code, r²SCAN DFPT Γ-point phonons with their ground state (2 atoms, 11×11×11 k-mesh): 12 s on 4 vCPUs (AMD EPYC)."]}}